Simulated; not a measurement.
{"formula": "Sr(BF4)2", "space_group": "P-3m1", "property": "Seebeck coefficient against doping and temperature", "of": {"carriers": "electrons"}, "method": {"name": "Boltzmann equation at a constant relaxation time, on r²SCAN's bands with spin–orbit coupling and without rVV10", "program": "The DFT code and BoltzTraP2 26.3.1", "known_error": "In our only tests with gaps over 1 eV in r²SCAN, on three oxides and TiCoSb, whose gaps reach 2.2 eV, it fell short of all 14 measured coefficients, typically by a third."}, "notes": ["BoltzTraP2 interpolated the bands from 77 k-points that symmetry leaves distinct, and misses further points near the edges by about 1 meV.", "Each mass is that of one parabolic band with as many electrons and the same conductivity or Seebeck coefficient.", "The values without an axis are for grains of all orientations side by side.", "While one sign of carrier conducts, the coefficient depends on how the relaxation time changes with energy, and not on its length. The second set of values has scattering in proportion to the density of states, which in doped crystals missed measurements by more, nearly always falling short, and sometimes had the wrong sign.", "The highest power factor is sought among the dopings of 10¹⁷ to 10²¹ per cm³ that give the coefficient the carriers' own sign, and leave the Fermi level within 0.5 eV of the gap.", "Doping only moves the Fermi level in the static crystal's bands, which is crude at 10²¹ per cm³. Phonon drag and polarons are left out, and whether the crystal can be so doped or so heated isn't calculated.", "The remaining notes are on the crystal's structure and ground state.", "The gap of a halide in r²SCAN+rVV10 is typically 25 to 35% too narrow, by our tests."], "caution": "The crystal's structure or ground state is in some doubt; see the notes after the results.", "values": {"net_doping_per_cm3": [1e+18, 1e+19, 1e+20, 1e+21], "seebeck_coefficient_microvolt_per_K": {"300 K": [-451, -257, -96, -24], "600 K": [-543, -346, -163, -48], "900 K": [-598, -400, -211, -74]}, "seebeck_coefficient_with_scattering_by_density_of_states_microvolt_per_K": {"300 K": [-400, -210, -64, -3], "600 K": [-491, -295, -118, -7], "900 K": [-542, -345, -158, -18]}, "seebeck_coefficient_by_axis_microvolt_per_K": {"a": {"300 K": [-450, -256, -93, -17], "600 K": [-538, -342, -158, -33], "900 K": [-589, -391, -201, -48]}, "c": {"300 K": [-453, -260, -99, -30], "600 K": [-549, -352, -170, -62], "900 K": [-609, -412, -223, -96]}}, "conductivity_over_relaxation_time_1e18_per_ohm_m_s": {"300 K": [0.039, 0.38, 3.7, 29], "600 K": [0.037, 0.37, 3.6, 29], "900 K": [0.035, 0.35, 3.4, 27]}, "conductivity_over_relaxation_time_by_axis_1e18_per_ohm_m_s": {"a": {"300 K": [0.034, 0.34, 3.2, 21], "600 K": [0.032, 0.32, 3.1, 20], "900 K": [0.03, 0.3, 2.8, 19]}, "c": {"300 K": [0.048, 0.48, 4.7, 45], "600 K": [0.047, 0.47, 4.7, 45], "900 K": [0.047, 0.47, 4.6, 45]}}, "fermi_level_above_the_conduction_band_bottom_eV": {"300 K": [-0.07, 0.0, 0.1, 0.43], "600 K": [-0.2, -0.07, 0.08, 0.42], "900 K": [-0.35, -0.16, 0.04, 0.4]}, "conductivity_mass_in_electron_masses": {"300 K": [0.73, 0.73, 0.76, 0.96], "600 K": [0.76, 0.76, 0.78, 0.99], "900 K": [0.8, 0.8, 0.82, 1.0]}, "seebeck_mass_in_electron_masses": {"300 K": [0.72, 0.72, 0.73, 0.79], "600 K": [0.73, 0.73, 0.74, 0.82], "900 K": [0.75, 0.75, 0.76, 0.85]}, "highest_power_factor_over_relaxation_time_1e10_W_per_m_K2_s": {"300 K": 3.5, "600 K": 9.8, "900 K": 17}, "doping_at_that_power_factor_per_cm3": {"300 K": 6e+19, "600 K": 2e+20, "900 K": 3e+20}, "seebeck_coefficient_at_that_power_factor_microvolt_per_K": {"300 K": -129, "600 K": -134, "900 K": -137}, "gap_of_these_bands_eV": 8.72}, "structure": {"cell": {"a": 5.799, "c": 4.705}, "sites": [["Sr", "1a", 0, 0, 0], ["B", "2d", "1/3", "2/3", 0.3863], ["F", "2d", "1/3", "2/3", 0.6772], ["F", "6i", 0.2019, 0.7981, 0.2799]], "relaxed_in": "r²SCAN+rVV10", "starting_structure": "a calculated one from the Alexandria database"}, "ground_state": {"method": "r²SCAN+rVV10", "program": "dft", "energy_above_hull_meV_per_atom": 42, "magnetic_order": "none"}, "notes_on_the_results": {"notes": ["The bands have a gap of 8.72 eV, against a gap of 8.73 eV without spin–orbit coupling. Without spin–orbit coupling the ground state has a narrower gap, of 8.61 eV, but these bands' own was kept.", "Within 0.3 eV of their bottom, the conduction bands have minima at Γ (one valley).", "The remaining notes are on the crystal's structure and ground state.", "The crystal's relaxation moved far from the starting structure.", "The crystal lies 42 meV per atom above another structure of this formula, one built by analogy with a form of BaB₂F₈, in space group C2/m.", "Another structure of this formula, in space group Pbca, lies 38 meV per atom below the crystal."]}, "run_times": {"this_property": ["r²SCAN single point, 2 runs (11 atoms): 5 s (80 k-points) and 12 s (384 k-points) on 4 vCPUs (AMD EPYC).", "r²SCAN single point with band energies, 2 runs (11 atoms, 80 k-points): 9 s (bands at 12 k-points) and 10 s (bands at 68 k-points) on 4 vCPUs (AMD EPYC).", "r²SCAN+SOC single point with band energies, 2 runs (11 atoms, 80 k-points): 7 s (bands at 51 k-points) and 8 s (bands at 66 k-points) on 16 vCPUs (Intel Xeon).", "BoltzTraP2, band interpolation and Boltzmann transport (11 atoms, 11 bands, 77 irreducible k-points): 5 s on 4 vCPUs (AMD EPYC).", "BoltzTraP2, band interpolation and search for valleys (11 atoms, 11 bands, 77 irreducible k-points): 3 s on 4 vCPUs (AMD EPYC).", "Together these used 6.9 vCPU-minutes."]}}